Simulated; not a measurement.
{"formula": "InGaSb2", "space_group": "P-4m2", "property": "Raman spectrum", "method": {"name": "harmonic modes at Γ, from force constants by displacements in r²SCAN+rVV10, and Born charges and Raman tensors by perturbation theory in r²SCAN, with Placzek's formula for a powder's areas at 532 nm and 300 K, off resonance", "program": "The DFT code, with our own scripts for the modes, their symmetries and their areas", "known_error": "In our tests on 40 insulators, half of 110 measured Raman lines were met within 1.4%, and nine in ten within 7%."}, "notes": ["Strongest means of largest area. Widths aren't calculated, and a narrow line may stand taller.", "Only a few kinds of bond are examined in naming a mode's motion, so it may also stretch others.", "The k-points can move a metal's low modes far: in our tests a denser mesh raised one by half in one metal, and made a large imaginary one real in another.", "The values leave out spin–orbit coupling."], "caution": "Some of these results are doubtful; see the notes after them.", "structure": {"cell": {"a": 4.455, "c": 6.346}, "sites": [["In", "1a", 0, 0, 0], ["Ga", "1c", 0.5, 0.5, 0.5], ["Sb", "2g", 0, 0.5, 0.2674]], "relaxed_in": "r²SCAN+rVV10", "starting_structure": "a calculated one from the Materials Project"}, "values": {"lines_allowed_by_symmetry": 6, "strongest_line_cm-1": null, "strongest_line_percent_of_area": null, "strongest_line_efficiency_1e-9_per_cm_per_sr": null, "total_efficiency_1e-9_per_cm_per_sr": null, "lines": [{"frequency_cm-1": 46, "symmetry": "E", "area_percent_of_strongest": null, "kinetic_energy_and_motion": "Sb 51%, In 27%, Ga 22%"}, {"frequency_cm-1": 153, "symmetry": "A1", "area_percent_of_strongest": null, "kinetic_energy_and_motion": "Sb 100%"}, {"frequency_cm-1": 172, "symmetry": "B2", "area_percent_of_strongest": null, "kinetic_energy_and_motion": "In 71%, Ga 16%; stretches In–Sb"}, {"frequency_cm-1": 181, "symmetry": "E", "area_percent_of_strongest": null, "kinetic_energy_and_motion": "Sb 54%, In 44%; stretches In–Sb"}, {"frequency_cm-1": 205, "symmetry": "E", "area_percent_of_strongest": null, "kinetic_energy_and_motion": "Ga 60%, Sb 38%; stretches Ga–Sb"}, {"frequency_cm-1": 209, "symmetry": "B2", "area_percent_of_strongest": null, "kinetic_energy_and_motion": "Ga 68%, Sb 30%; stretches Ga–Sb"}], "optical_modes_by_where_symmetry_allows_them": {"Raman": "A1", "Raman and infrared": "2B2 + 3E"}, "mean_electronic_permittivity": null}, "ground_state": {"method": "r²SCAN+rVV10", "program": "dft", "energy_above_hull_meV_per_atom": 17, "magnetic_order": "none"}, "notes_on_the_results": {"notes": ["Those differ slightly, which adds to the error of any difference between the runs, and can by itself fail a check.", "In r²SCAN+rVV10 the crystal has almost no gap, so any laser would be in resonance.", "In r²SCAN+rVV10 the gap is only 0.09 eV, under our limit of 0.1 eV, below which the response to a field may not be converged.", "In r²SCAN+rVV10 the least direct gap is only 0.09 eV, under our limit of 0.7 eV, below which a response of third order depends strongly on the gap, and may not be converged. So the lines' areas, the permittivity and any longitudinal frequency are unsettled, and nothing that rests on them counts as a value.", "Its lines under 50 cm⁻¹ aren't counted among the strongest, in the shares or in the efficiencies. They lie close to the laser's own line, and their areas go nearly as the inverse square of an unsure frequency. As calculated, and in percent of the strongest line above 50 cm⁻¹, the area is 11 at 46 cm⁻¹.", "By the unsettled areas, the line of largest area above 50 cm⁻¹, at 205 cm⁻¹ and of symmetry E, has an efficiency of 269839 × 10⁻⁹ per cm and steradian, and 37% of the area of all the transverse lines above 50 cm⁻¹. Together, they have 724626 × 10⁻⁹ per cm and steradian.", "The line at 209 cm⁻¹ is 89% as strong as the strongest, so a small error could make them change places.", "With a least direct gap of only 0.09 eV in r²SCAN+rVV10, the Raman strengths are rough, and in our test a gap of 1.2 eV gave ZnO the wrong strongest line. They grow fast as a gap narrows, so any error in the gap shows in them, and a laser of 2.33 eV that is near the real gap, or above it, gives other strengths, by resonance.", "Polar modes are given at their transverse frequencies, with only the Raman area that is scattered within about 15 cm⁻¹ of those. Their longitudinal and oblique waves scatter at other frequencies, up to 215 cm⁻¹, and are left out of the lines, the total and the shares.", "A separate calculation of its harmonic spectrum, by frozen waves, found no imaginary mode at its own wavevectors.", "The remaining notes are on the crystal's structure and ground state.", "Another structure of this formula, one from Alexandria in space group I-42d, lies 11 meV per atom below the crystal.", "In r²SCAN+rVV10, a gap as narrow as this crystal's is often half the real one, or less."]}, "run_times": {"this_property": ["r²SCAN+rVV10 finite-difference Γ-point phonons with their ground state (4 atoms, 1,694 k-points): 1.8 min on 16 vCPUs (AMD EPYC).", "r²SCAN+rVV10 finite-difference Γ-point phonons with their ground state (4 atoms, 294 k-points): 30 s on 16 vCPUs (AMD EPYC).", "r²SCAN DFPT permittivity and Born charges with their ground state (4 atoms, 294 k-points, 1,764-point k-mesh for the density and further k-points of its own for the field's response): 80 s on 4 vCPUs (AMD EPYC).", "r²SCAN DFPT Raman tensors and χ⁽²⁾ with their ground state (4 atoms, 100 k-points, 968-point k-mesh for the density and further k-points of its own for the field's response): 6.5 min on 16 vCPUs (AMD EPYC).", "Together these used 2.4 vCPU-hours."]}}